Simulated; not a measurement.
{"material": "amorphous SiO₂/largely crystalline HfO₂ with an oxide layer of 75% Pm and 25% Pb", "family": "dipole layers between amorphous silica and largely crystalline hafnia", "design": {"dopant": "Pm", "codopant": "Pb", "share": 25}, "added_cations_1e14_per_cm2": {"Pb": 1.81, "Pm": 5.44}, "method": "Learned potentials made this structure. NEP89 quenched the two films, and PET-MAD relaxed them, and then, with every mass set to 25 u, melted the middle of the stack at 5000 K, held it at 3200 K for 4.5 ps, cooled it to 1400 K in 9 ps and then to 100 K, and relaxed it. r²SCAN in our DFT code at 500 eV (PAW, Γ point, dipole correction) then relaxed it for up to 12 steps, towards 0.12 eV/Å. Atoms tagged 0 stayed where the potentials put them, and those tagged 2 moved as one body. The undoped stacks' and crystalline oxides' values were calculated beforehand in our DFT code, with the same PAW files. A threshold shift is the vacuum step of a blank, which is the same stack with a layer of HfO₂, less this stack's. The learned potential is poor for open 4f shells, so it melted La in place of Pm, and only the DFT relaxation tells the two apart. There Pm is trivalent, with its 4f electrons held in the core, so their levels are left out of the gap.", "check_against_measurements": "This method missed its check: for six elements, differences between mean shifts were 0.32 V off, where 0.25 was allowed and predicting no change gives 0.44. That supports a large change's direction, and not its size. The other quantities are unchecked. No measured shift was compared for Pb. No measured shift was compared for Pm.", "limits": "There is no silicon channel, gate metal or fixed charge, and the layer was put at the interface by hand. The potentials have no explicit long-range electrostatics. PET-MAD's energies favour large dipoles more than r²SCAN's do, so it probably exaggerates differences between layers. The slab's free faces can set its gap. The melt's height is fixed by an assumed volume for each oxide, which the added thickness mostly repeats.", "note": "This is one small glass. Its step scatters from glass to glass by 0.6 to 1.2 V, depending on the layer, so only the mean of many is a prediction. A state's shares are as our DFT code divides it among the atoms, and another division would give other shares.", "caution": "Some of these results are doubtful; see the notes after them.", "zero_of_the_shifts": "The blank only adds HfO₂ to HfO₂, which should shift nothing, yet its vacuum step lies 0.26 ± 0.05 V from that of the stack with no layer, for an unknown cause. So the zero of these shifts is unsure by about that much, and those from the blank were mostly more negative than the measured ones.", "threshold_shift_of_all_cells_V": {"mean": -0.621, "standard_error": 0.069, "cells": 128, "mean_from_the_stack_with_no_layer": -0.356}, "r2SCAN": {"vacuum_step_hafnia_less_silica_eV": -0.712, "slab_gap_eV": 3.851, "highest_filled_state_shares": {"O": 0.83, "Si": 0.02, "Hf": 0.01, "Pm": 0.02, "Pb": 0.13}, "lowest_empty_state_shares": {"O": 0.42, "Si": 0.06, "Hf": 0.0, "Pm": 0.04, "Pb": 0.47}, "threshold_shift_V": -1.142, "largest_force_left_eV_per_angstrom": 0.55, "dopants": {"Pb": {"effective_coordination_number": 4.02, "oxygen_bond_angstrom": 2.468, "share_of_its_oxygens_on_Si": 0.5, "share_of_its_oxygens_on_Hf": 0.5}, "Pm": {"effective_coordination_number": 5.65, "oxygen_bond_angstrom": 2.383, "share_of_its_oxygens_on_Si": 0.6, "share_of_its_oxygens_on_Hf": 0.4}}, "Si_O_Si_bridges": 39, "oxygens_on_one_Si": 18, "O_O_bonds": 0}, "structure_from_the_learned_potentials": {"cell_angstrom": [10.5, 10.5, 29.0], "elements": "O O O O O O O O O O Si O O Si O Si O Si Si Si O O Si O Si Si O O O O O O O O O Si Si Si Si O O O O Si Si Si Si O O O O O O Si O Si Si Si O Si Si O O O Si O O O O O O O Hf O O Hf O O O Hf Hf O Hf O Hf Hf Hf Hf O Hf O O Hf O O O Hf Hf Hf O O O O O O O O O O O O Hf Hf O Hf Hf O O O Hf O O Hf O O O O O Hf O O O O O O Hf O O Hf O O O O Hf O Pm O Pb Pm O Pm O O O Pb O O O Pm O Pm Pm O", "tags": "0000001010011001100101110011100000010111111100110101001010111010101111111112112222111122112121221122222111122212112212111111212121221221221122221111111111111111111", "positions_angstrom": [[5.554, 1.892, 6.09], [6.562, 4.452, 5.582], [10.26, 9.547, 7.528], [0.335, 1.472, 8.647], [4.855, 10.169, 7.455], [3.696, 0.195, 5.114], [8.922, 4.367, 12.873], [0.95, 10.071, 5.201], [1.324, 8.671, 12.198], [6.982, 8.707, 7.556], [5.445, 3.518, 6.385], [9.772, 1.084, 18.095], [3.624, 3.863, 11.114], [2.313, 3.588, 6.018], [0.058, 5.784, 7.793], [4.077, 7.338, 9.854], [2.578, 5.977, 12.215], [0.138, 5.9, 6.179], [1.889, 1.726, 8.25], [5.068, 1.652, 13.226], [4.656, 7.613, 8.36], [3.014, 8.497, 10.317], [1.382, 8.499, 10.622], [9.408, 5.656, 10.45], [2.177, 0.62, 5.574], [10.296, 10.442, 8.856], [6.184, 8.448, 13.157], [3.381, 5.931, 9.632], [9.624, 2.156, 11.082], [8.821, 9.131, 5.497], [3.919, 3.954, 5.927], [5.776, 3.847, 7.975], [0.394, 7.495, 5.829], [2.238, 0.575, 7.183], [6.264, 9.827, 5.315], [5.782, 0.71, 10.604], [7.304, 8.705, 5.942], [5.201, 3.478, 10.863], [0.192, 5.792, 9.464], [3.079, 4.005, 18.842], [8.762, 0.484, 9.167], [6.073, 4.764, 10.228], [5.235, 6.075, 13.306], [2.655, 5.159, 10.853], [7.601, 5.665, 6.025], [6.919, 4.729, 8.779], [8.456, 1.915, 9.979], [5.24, 2.12, 9.964], [7.612, 5.646, 7.647], [1.252, 4.674, 10.133], [9.173, 5.46, 5.578], [2.84, 9.25, 17.061], [2.057, 3.175, 7.566], [10.387, 9.056, 5.985], [0.614, 9.811, 10.067], [5.102, 0.3, 5.971], [6.147, 7.006, 12.377], [5.566, 8.991, 8.321], [7.545, 6.485, 11.886], [2.333, 8.438, 15.712], [9.018, 5.792, 12.128], [7.103, 7.134, 5.488], [5.163, 7.375, 11.058], [1.957, 2.213, 5.152], [1.533, 3.448, 19.252], [1.336, 4.87, 5.668], [5.743, 9.808, 9.756], [7.287, 1.236, 10.991], [3.653, 2.058, 13.878], [0.814, 7.256, 9.79], [2.642, 1.566, 9.643], [7.977, 3.331, 9.215], [6.78, 9.592, 14.709], [1.55, 2.044, 20.099], [8.118, 9.652, 19.769], [1.38, 7.295, 22.353], [8.398, 10.2, 13.609], [0.389, 3.484, 18.099], [8.379, 5.929, 23.829], [10.13, 4.63, 23.458], [4.882, 2.046, 22.356], [4.882, 5.926, 23.825], [10.012, 5.851, 19.647], [0.162, 1.25, 14.251], [4.853, 2.962, 18.031], [8.158, 8.38, 17.921], [6.628, 9.878, 23.455], [6.632, 4.633, 23.456], [6.185, 1.08, 14.248], [6.59, 0.5, 19.591], [6.628, 8.406, 22.063], [6.365, 7.314, 18.231], [1.379, 2.044, 22.357], [1.19, 4.644, 20.284], [1.378, 8.735, 23.878], [8.378, 0.677, 23.833], [4.899, 8.681, 17.708], [9.932, 0.043, 19.732], [10.128, 9.88, 23.456], [3.13, 3.155, 22.072], [10.13, 3.156, 22.07], [8.376, 8.735, 23.875], [4.883, 3.486, 23.883], [1.537, 9.93, 19.54], [3.023, 7.117, 15.058], [8.388, 1.671, 20.206], [6.716, 2.01, 18.179], [4.876, 0.676, 23.828], [10.13, 8.406, 22.066], [3.13, 8.407, 22.066], [4.874, 1.866, 20.151], [8.379, 7.294, 22.351], [2.978, 5.914, 19.767], [8.574, 3.733, 16.563], [4.879, 7.294, 22.351], [3.131, 4.63, 23.458], [1.736, 3.876, 15.327], [1.38, 5.925, 23.826], [4.924, 0.505, 12.003], [6.727, 5.93, 19.749], [4.875, 6.545, 20.321], [4.852, 3.693, 16.203], [1.461, 8.197, 18.337], [1.409, 7.234, 20.26], [8.38, 3.487, 23.883], [8.411, 7.044, 20.236], [10.127, 5.877, 21.871], [8.178, 8.7, 15.898], [8.38, 2.043, 22.358], [6.598, 9.859, 17.812], [1.379, 3.484, 23.886], [3.122, 0.628, 21.872], [8.583, 4.434, 19.609], [3.13, 5.879, 21.872], [10.125, 0.628, 21.873], [3.172, 0.627, 19.677], [4.879, 8.734, 23.879], [6.627, 0.628, 21.872], [8.707, 2.774, 18.357], [4.681, 9.813, 19.448], [1.376, 0.675, 23.83], [6.631, 5.878, 21.868], [6.632, 3.157, 22.069], [3.128, 9.881, 23.456], [0.957, 6.152, 18.15], [10.179, 8.95, 14.018], [3.366, 1.518, 17.872], [6.876, 5.22, 16.387], [8.712, 2.072, 13.364], [0.837, 7.99, 16.211], [0.07, 5.224, 16.23], [2.214, 9.574, 14.562], [5.642, 3.031, 12.416], [8.842, 6.396, 17.725], [1.425, 2.037, 11.373], [10.048, 8.782, 18.543], [5.159, 8.919, 15.74], [5.995, 4.592, 18.502], [1.914, 1.552, 15.563], [9.84, 6.847, 13.036], [3.52, 8.214, 13.025], [3.67, 4.634, 14.339], [3.398, 7.257, 18.351]]}, "structure_after_r2SCAN": {"cell_angstrom": [10.5, 10.5, 29.0], "elements": "O O O O O O O O O O Si O O Si O Si O Si Si Si O O Si O Si Si O O O O O O O O O Si Si Si Si O O O O Si Si Si Si O O O O O O Si O Si Si Si O Si Si O O O Si O O O O O O O Hf O O Hf O O O Hf Hf O Hf O Hf Hf Hf Hf O Hf O O Hf O O O Hf Hf Hf O O O O O O O O O O O O Hf Hf O Hf Hf O O O Hf O O Hf O O O O O Hf O O O O O O Hf O O Hf O O O O Hf O Pm O Pb Pm O Pm O O O Pb O O O Pm O Pm Pm O", "tags": "0000001010011001100101110011100000010111111100110101001010111010101111111112112222111122112121221122222111122212112212111111212121221221221122221111111111111111111", "positions_angstrom": [[5.554, 1.892, 6.09], [6.562, 4.452, 5.582], [10.26, 9.547, 7.528], [0.335, 1.472, 8.647], [4.855, 10.169, 7.455], [3.696, 0.195, 5.114], [8.657, 4.555, 12.856], [0.95, 10.071, 5.201], [1.349, 8.713, 12.184], [6.982, 8.707, 7.556], [5.445, 3.518, 6.385], [9.613, 0.808, 17.075], [3.593, 3.828, 10.786], [2.313, 3.588, 6.018], [0.058, 5.784, 7.793], [3.947, 7.307, 9.769], [2.54, 5.927, 11.959], [0.138, 5.9, 6.179], [1.889, 1.726, 8.25], [4.824, 1.794, 13.087], [4.656, 7.613, 8.36], [2.92, 8.521, 10.175], [1.32, 8.468, 10.623], [9.287, 5.58, 10.34], [2.177, 0.62, 5.574], [10.296, 10.442, 8.856], [6.125, 8.558, 12.869], [3.214, 5.952, 9.402], [9.522, 2.292, 11.055], [8.821, 9.131, 5.497], [3.919, 3.954, 5.927], [5.776, 3.847, 7.975], [0.394, 7.495, 5.829], [2.238, 0.575, 7.183], [6.264, 9.827, 5.315], [5.755, 0.717, 10.545], [7.304, 8.705, 5.942], [5.17, 3.465, 10.704], [0.122, 5.756, 9.43], [2.845, 3.808, 17.769], [8.761, 0.502, 9.154], [6.06, 4.79, 10.193], [5.36, 6.046, 13.298], [2.595, 5.082, 10.622], [7.601, 5.665, 6.025], [6.919, 4.729, 8.779], [8.419, 1.938, 9.941], [5.242, 2.089, 9.827], [7.612, 5.646, 7.647], [1.151, 4.6, 10.017], [9.173, 5.46, 5.578], [2.711, 9.304, 16.602], [2.057, 3.175, 7.566], [10.387, 9.056, 5.985], [0.518, 9.771, 10.089], [5.102, 0.3, 5.971], [6.067, 7.06, 12.265], [5.566, 8.991, 8.321], [7.482, 6.686, 11.625], [2.22, 8.917, 15.063], [8.866, 5.88, 11.942], [7.103, 7.134, 5.488], [4.959, 7.304, 11.029], [1.957, 2.213, 5.152], [1.342, 3.249, 18.23], [1.336, 4.87, 5.668], [5.735, 9.777, 9.763], [7.245, 1.253, 10.943], [3.328, 2.249, 13.394], [0.688, 7.211, 9.866], [2.644, 1.493, 9.624], [7.947, 3.336, 9.153], [6.626, 9.742, 14.565], [1.388, 1.852, 19.073], [7.86, 9.461, 18.784], [1.197, 7.117, 21.289], [8.046, 10.449, 13.382], [0.184, 3.242, 17.101], [8.197, 5.751, 22.765], [9.947, 4.452, 22.394], [4.699, 1.868, 21.292], [4.699, 5.748, 22.761], [9.813, 5.612, 18.513], [-0.079, 1.224, 13.782], [4.665, 2.751, 17.045], [7.977, 8.09, 17.086], [6.445, 9.7, 22.391], [6.45, 4.455, 22.392], [5.814, 1.222, 14.218], [6.413, 0.368, 18.589], [6.446, 8.228, 20.999], [6.17, 7.053, 17.182], [1.196, 1.866, 21.293], [1.003, 4.48, 19.205], [1.196, 8.557, 22.814], [8.195, 0.499, 22.769], [4.668, 8.417, 16.88], [9.723, -0.185, 18.758], [9.945, 9.702, 22.392], [2.948, 2.977, 21.008], [9.947, 2.978, 21.006], [8.194, 8.557, 22.811], [4.7, 3.308, 22.818], [1.273, 9.722, 18.736], [2.767, 7.55, 14.365], [8.214, 1.483, 19.153], [6.545, 1.852, 17.151], [4.694, 0.498, 22.764], [9.947, 8.228, 21.002], [2.947, 8.229, 21.002], [4.655, 1.668, 19.077], [8.196, 7.116, 21.287], [2.88, 5.68, 18.715], [8.429, 3.296, 15.39], [4.696, 7.116, 21.287], [2.948, 4.452, 22.394], [1.343, 4.132, 14.53], [1.198, 5.747, 22.762], [4.819, 0.521, 11.911], [6.512, 5.704, 18.734], [4.689, 6.553, 19.264], [4.588, 3.822, 15.343], [1.24, 7.999, 17.437], [1.318, 6.971, 19.212], [8.198, 3.309, 22.819], [8.223, 6.83, 19.159], [9.944, 5.699, 20.806], [8.155, 8.476, 15.138], [8.197, 1.865, 21.294], [6.468, 9.667, 16.688], [1.196, 3.306, 22.822], [2.94, 0.45, 20.808], [8.345, 4.219, 18.489], [2.947, 5.701, 20.808], [9.943, 0.45, 20.809], [2.946, 0.362, 18.582], [4.697, 8.556, 22.815], [6.444, 0.45, 20.808], [8.586, 2.538, 17.287], [4.599, 9.641, 18.508], [1.194, 0.497, 22.766], [6.449, 5.7, 20.804], [6.45, 2.979, 21.005], [2.946, 9.703, 22.392], [0.628, 6.086, 16.967], [9.883, 9.177, 13.549], [3.086, 1.414, 16.866], [6.563, 4.974, 15.254], [8.461, 2.151, 13.198], [0.664, 8.6, 15.428], [-0.544, 5.272, 14.957], [2.407, 10.183, 14.111], [5.586, 3.04, 12.254], [8.614, 6.133, 16.724], [1.354, 2.056, 11.347], [9.844, 8.47, 17.778], [4.747, 8.946, 14.949], [5.523, 4.351, 17.79], [1.633, 1.903, 14.989], [9.797, 6.828, 12.882], [3.735, 8.897, 12.684], [3.189, 5.283, 14.091], [3.199, 6.917, 17.181]]}, "notes_on_the_results": {"known_limit": "Where our DFT code holds a lanthanide's 4f shell in the core, it uses pslibrary's PAW files with an added f projector. That projector was set by agreement with VASP, so a repeat in VASP isn't wholly independent. "}, "run_times": ["melt and quench of 2 cells with the learned potential PET-MAD, 64 runs (163 atoms): 2,333 to 4,987 s each on 4 vCPUs (AMD EPYC, Intel Xeon).", "r²SCAN relaxation in our DFT code, 128 runs (163 atoms): 156 to 1,598 s each on 16 vCPUs (AMD EPYC, Intel Xeon).", "HSE06 single point in our DFT code, 4 runs (163 atoms): 1,265 to 1,348 s each on 16 vCPUs (AMD EPYC, Intel Xeon)."]}